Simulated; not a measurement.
{"formula": "Fe2Co3", "space_group": "R-3m", "property": "optical response and colour of a metal", "method": {"name": "r²SCAN", "program": "dft", "known_error": "In our tests on 21 metals, its reflectance near 633 nm missed the measured one by 4 percentage points in the median, but by 19 to 28 in copper, TiN and AuAl₂, and in an earlier test by 38 in VN."}, "notes": ["The spectrum is that of independent particles, without local fields or spin–orbit coupling. The free electrons' damping isn't calculated, but taken as 0.1 eV. The transitions between bands are smeared by 0.1 eV, and their lifetimes, which would smooth peaks and dips, are left out.", "A reflectance is a flat surface's at normal incidence, and the colour is that of its mirror reflection in daylight. They and ε are means over polarisations. The film is free-standing and has that mean ε, and the sunlight is AM1.5G. The sphere is far smaller than the wavelength, and a value for a range is a mean over photon energy. The dip is the lowest clear local minimum from 390 to 750 nm, and its place is only rough.", "These are the figures of the magnetic order that is given, and can change much with that order. The plasma energy and colour can be far off if the moments are false.", "The lowest plasmon is taken as the first energy at which ε₁ rises through zero with an ε₂ under 2, or under 5 if that zero is sharp. The strongest peak of energy loss can lie far higher. Over 8 eV ε₁ often grazes zero, so the plasmon can be many eV wide, and another zero could have counted. Its energy hasn't been tested against measurement.", "The remaining notes are on the crystal's structure and ground state.", "r²SCAN puts the magnetic metals Cr, Fe and Co too low in energy beside many of their compounds, so one that has been made can seem unstable, most of all where that element is among its competing phases.", "r²SCAN can give a metal moments that are too large, or that the real one lacks, and can choose the wrong order."], "caution": "The crystal's structure or ground state is in some doubt; see the notes after the results.", "values": {"unscreened_plasma_energy_of_free_electrons_eV": 7.33, "polarisation_of_plasmon_and_onset": "none, as they are those of the mean ε", "lowest_plasmon_eV": 8.79, "interband_onset_eV": null, "reflectance_percent": {"450 nm": 50, "550 nm": 47, "633 nm": 51, "650 nm": 52}, "permittivity_at_633_nm": {"ε1": -1.8, "ε2": 14}, "dip_in_reflectance": {"wavelength_nm": 540, "reflectance_percent": 46}, "interband_ε2": {"0.5 eV": 26, "0.75 eV": 26, "1 eV": 20, "1.25 eV": 14, "1.5 eV": 13, "2 eV": 14, "3 eV": 20, "5 eV": 5.1}, "plasmonic_quality_−ε1/ε2_at_633_nm": 0.12, "colour_CIELAB": {"L*": 75, "a*": 4, "b*": -2, "C*": 4}, "sunlight_absorbed_by_an_opaque_piece_percent": 35, "daylight_through_a_10_nm_film_percent": 29, "width_of_hyperbolic_range_eV": 0.0, "absorption_of_a_small_sphere_in_water_um2_per_um3": {"400 to 700 nm": 14, "700 to 1350 nm": 5.9}, "mean_interband_ε2_from_800_to_2500_nm": 20}, "structure": {"cell": {"a": 3.995, "c": 12.273}, "sites": [["Fe", "6c", 0, 0, 0.3993], ["Co", "3a", 0, 0, 0], ["Co", "6c", 0, 0, 0.2009]], "relaxed_in": "r²SCAN", "starting_structure": "a calculated one from the Alexandria database"}, "ground_state": {"method": "r²SCAN", "program": "dft", "energy_above_hull_meV_per_atom": 28, "magnetic_order": "ferromagnetic"}, "notes_on_the_results": {"notes": ["The mean ε₁ first rises through zero at 2.11 eV, but with an ε₂ of 14 that is too damped to count as a plasmon. The lowest zero that is sharp, or has little loss, is the plasmon at 8.79 eV.", "Up to 8 eV, the mean ε₂ of the transitions between bands has local peaks of 21 at 3.1 eV and 6.6 at 7.4 eV. It is already over 1 at 0.3 eV, the lowest energy that is looked at, so no onset is given. A clear window, in which it stays under 1 just above the plasmon, is looked for only where the plasmon lies under 5 eV.", "At 633 nm, by axis, ε is −3.8 + 14i across c and 2.3 + 15i along c. Depending on the polarisation, it reflects 54% across c and 46% along c, a contrast of 8 points.", "The absorption of a small sphere of it in water has no strong, clear peak between 0.5 and 5 eV, but rises to 96 μm² per μm³ by 5 eV. The sphere's plasmon needs ε₁ near −3.5 and a small ε₂.", "From 1.85 eV to 2.20 eV, ε₁ is negative for one polarisation and positive for another, and that is the widest of several such stretches. But to count as hyperbolic it has to be larger in size than ε₂ in both, and no such range is 0.05 eV wide. Within that stretch it comes nearest at 2.05 eV, where ε is −2.5 + 13i across c and 2.9 + 16i along c.", "The remaining notes are on the crystal's structure and ground state.", "Another structure of this formula, one from Alexandria in space group I4/mmm, lies 28 meV per atom below the crystal."]}, "run_times": {"this_property": ["r²SCAN single point with independent-particle optics (5 atoms, 1,600 k-points, 94 bands, k·p interpolation between the k-points, spin-polarised): 3.0 min on 4 vCPUs (AMD EPYC)."]}}